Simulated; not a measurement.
{"guest": "Si", "face": "CoSi(100)", "about": "Si in place of Co, from the face inwards. That bears on whether it gathers at the face of a growing film of CoSi, or is buried in it. The face was cut from the crystal with a = 4.42 Å, with Co and Si outermost. In r²SCAN+rVV10 a thinner clean slab has a lower magnetic state, which isn't used.", "method": "Plane-wave PAW DFT in VASP 6.6.1, with its usual datasets at 450 eV. rev-vdW-DF2 made the structures, from the proposals of the learned potential PET-MAD. RPBE, BEEF-vdW and r²SCAN+rVV10 are single points on those, with all lengths scaled to each one's own lattice. The face is an ideal one, in a small cell with no other defect, and energies are electronic unless they say otherwise. The slab is Co40Si40, 9.7 Å thick with its lowest 24 atoms held, in a cell of 0.78 nm² by 23.3 Å. Its k-mesh is 3×3 for structures and 4×4 shifted for energies, which are extrapolated from a Gaussian smearing of 0.2 eV, and have a dipole correction. The slab's runs have no spin, and each state was tested for a magnet from one start in rev-vdW-DF2. Against rev-vdW-DF2's, lengths are +0.9% in RPBE, +0.3% in BEEF-vdW, -0.9% in r²SCAN+rVV10. The guest is counted from solid Si, and the atom that it replaces from ferromagnetic solid Co, which needn't be in equilibrium with this compound.", "search": "One Co atom was replaced in each of 4 of its planes. At each site, PET-MAD relaxed 32 starts up to 1.5 Å off the site, and DFT the lowest one or two that stayed within 2.4 Å of it and left the other atoms on theirs. Any structure in which whole planes of the film had slid was set aside, even if lower, since these values are for the unfaulted film. The guest may be lower between the atoms, on top of the face, or where a neighbour has filled the site, none of which is sought here, and nor is any barrier.", "known_errors": ["Our check against measurements, mostly quoted ones, had only lone atoms in pure metals, with no halogen and only two on a lattice site. It added the interstitials' zero-point energies. For the deepest H's energy against the enthalpy of solution in the bulk, in 14 cases (H), rev-vdW-DF2 was off by a mean 0.11 eV (24% of their mean size), and by 21% in the changes between them, which met our mark. The first figure is 42% in RPBE, 52% in BEEF-vdW and 23% in r²SCAN+rVV10. For the face's state against the deepest, beside the enthalpy of segregation, in 15 cases (C, S, Si and H), rev-vdW-DF2 was off by a mean 0.29 eV (23% of their mean size), and by 56% in the changes between them, which missed our mark. The first figure is 25% in RPBE, 25% in BEEF-vdW and 30% in r²SCAN+rVV10. Those on a lattice site were off by 0.70 eV (50%) and 0.75 eV (79%), against measurements that we had marked beforehand as weak.", "In random samples, the differences between a case's states and tops moved by a mean 0.01 eV (1% of their mean size) and at most 0.10 eV, in 174 cases, with two more k-points each way in rev-vdW-DF2. Lone atoms' formation energies then moved by a mean 0.01 eV (1% of their mean size) and at most 0.14 eV, in 171 cases. The Bader charges' grid wasn't tested.", "Our DFT code, a second code with its own datasets, differed on the energies between states and tops by a mean 0.02 eV (1% of their mean size) and at most 0.14 eV, in 122 cases, and in r²SCAN+rVV10 by a mean 0.02 eV (1% of their mean size) and at most 0.15 eV, in 122 cases. It didn't repeat the formation energies.", "On lattice sites, a larger slab moved those differences in rev-vdW-DF2 by a mean 0.11 eV (13% of their mean size) and at most 0.53 eV, in 18 cases, and the formation energies by a mean 0.09 eV (5% of their mean size) and at most 0.59 eV, in 20 cases.", "Between the atoms, a larger slab moved those differences in rev-vdW-DF2 by a mean 0.08 eV (4% of their mean size) and at most 0.37 eV, in 9 cases, and the formation energies by a mean 0.05 eV (4% of their mean size) and at most 0.20 eV, in 9 cases.", "With three times the starts, on the same potential, 1 of 119 states and 1 of 15 tops were new or over 0.05 eV lower."], "sites": [{"site_under_the_outermost_atoms_Å": 0.1, "the_guest_lies": "in the site", "formation_energy_eV": {"rev-vdW-DF2": 0.54, "RPBE": 0.58, "BEEF-vdW": 0.58, "r²SCAN+rVV10": 0.39, "range": "0.19 eV, 36% of their mean size", "signs": "agree"}, "energy_over_that_at_4.3_Å_eV": {"rev-vdW-DF2": -2.06, "RPBE": -1.9, "BEEF-vdW": -1.95, "r²SCAN+rVV10": -2.2, "range": "0.30 eV, 15% of their mean size", "signs": "agree"}, "in_rev-vdW-DF2": {"move_off_the_site_Å": 0.27, "height_over_the_clean_face's_outermost_atoms_Å": 0.13, "nearest_neighbours_Å": {"Si": [2.38, 2.45, 2.52, 2.65, 2.71], "Co": [2.5, 2.61, 2.78]}, "bader_charge_e": -0.05, "largest_move_of_a_film_atom_Å": 0.24, "it_and_its_neighbours_Å": "Si 0.00 0.00 0.13; Si -2.20 -0.26 -0.74; Si 1.03 2.23 0.09; Co -1.21 1.97 -0.82; Si 2.38 -0.21 -0.68; Co 0.97 1.03 -2.06; Si 0.13 -1.11 -2.27; Si 0.99 -2.52 0.03; Co -1.16 -2.32 -0.85"}}, {"site_under_the_outermost_atoms_Å": 0.9, "the_guest_lies": "beside or over the vacancy, rather than in it", "formation_energy_eV": {"rev-vdW-DF2": 0.92, "RPBE": 0.97, "BEEF-vdW": 1.09, "r²SCAN+rVV10": 0.78, "range": "0.31 eV, 33% of their mean size", "signs": "agree"}, "energy_over_that_at_4.3_Å_eV": {"rev-vdW-DF2": -1.68, "RPBE": -1.51, "BEEF-vdW": -1.45, "r²SCAN+rVV10": -1.81, "range": "0.36 eV, 22% of their mean size", "signs": "agree"}, "in_rev-vdW-DF2": {"move_off_the_site_Å": 1.56, "height_over_the_clean_face's_outermost_atoms_Å": 0.69, "nearest_neighbours_Å": {"Si": [2.38, 2.49, 2.76, 2.83], "Co": [2.4, 2.51]}, "bader_charge_e": 0.13, "largest_move_of_a_film_atom_Å": 0.23, "it_and_its_neighbours_Å": "Si 0.00 0.00 0.69; Si 2.25 0.09 -0.07; Co 1.16 -1.97 -0.04; Si -2.43 0.06 0.11; Co 1.16 2.10 -0.04; Si -1.00 -2.22 -0.61; Si -0.96 2.26 -0.72"}}, {"site_under_the_outermost_atoms_Å": 3.0, "the_guest_lies": "in the site", "formation_energy_eV": {"rev-vdW-DF2": 2.08, "RPBE": 2.02, "BEEF-vdW": 2.09, "r²SCAN+rVV10": 2.04, "range": "0.07 eV, 3% of their mean size", "signs": "agree"}, "energy_over_that_at_4.3_Å_eV": {"rev-vdW-DF2": -0.52, "RPBE": -0.46, "BEEF-vdW": -0.44, "r²SCAN+rVV10": -0.55, "range": "0.11 eV, 22% of their mean size", "signs": "agree"}, "in_rev-vdW-DF2": {"move_off_the_site_Å": 0.24, "height_over_the_clean_face's_outermost_atoms_Å": -2.83, "nearest_neighbours_Å": {"Co": [2.39, 2.43, 2.55, 2.63, 2.72, 2.87], "Si": [2.47, 2.53, 2.54, 2.55, 2.58, 2.59, 2.73]}, "bader_charge_e": 0.27, "largest_move_of_a_film_atom_Å": 0.41, "it_and_its_neighbours_Å": "Si 0.00 0.00 -2.83; Co 0.87 -1.22 -0.98; Co -1.18 2.02 -2.15; Si -2.35 0.01 -2.08; Si 0.96 2.33 -2.94; Si -1.36 -1.43 -4.42; Si 0.91 -2.37 -2.98; Co -1.25 -2.13 -2.20; Si 2.46 0.00 -2.05; Si 0.03 0.79 -5.29; Co 2.08 0.81 -4.22; Co -2.14 0.80 -4.30; Si 0.02 0.92 -0.26; Co 0.89 -1.36 -5.19"}}, {"site_under_the_outermost_atoms_Å": 4.3, "the_guest_lies": "in the site", "formation_energy_eV": {"rev-vdW-DF2": 2.6, "RPBE": 2.48, "BEEF-vdW": 2.54, "r²SCAN+rVV10": 2.59, "range": "0.12 eV, 5% of their mean size", "signs": "agree"}, "in_rev-vdW-DF2": {"move_off_the_site_Å": 0.04, "height_over_the_clean_face's_outermost_atoms_Å": -4.31, "nearest_neighbours_Å": {"Si": [2.46, 2.48, 2.49, 2.5, 2.58, 2.58, 2.59], "Co": [2.5, 2.54, 2.59, 2.59, 2.62, 2.63]}, "bader_charge_e": 0.22, "largest_move_of_a_film_atom_Å": 0.21, "it_and_its_neighbours_Å": "Si 0.00 0.00 -4.31; Si -1.42 1.41 -2.88; Si -2.31 -0.02 -5.22; Si 0.90 2.33 -4.37; Co 2.04 -0.87 -3.14; Si 0.03 -0.89 -1.96; Co -1.20 -2.06 -5.20; Si 0.93 -2.40 -4.37; Si 2.39 -0.03 -5.27; Co 0.85 1.29 -2.23; Si 0.03 -0.92 -6.73; Co 0.89 1.22 -6.41; Co -2.14 -0.85 -3.06; Co -1.27 2.13 -5.19"}}], "doubts": ["Some of these results are doubtful; see the notes after them."], "notes_on_the_results": {"doubts": ["The clean slab may be a magnet, as its test with spin gave no usable energy.", "The state at 0.1 Å may be a magnet, as its test with spin gave no usable energy.", "The state at 3.0 Å isn't the lowest that was found. A structure with one of the film's atoms moved by over 1.5 Å lies 0.88 eV lower, in rev-vdW-DF2 on the structures' mesh, and such structures weren't sought for themselves."]}, "run_times": ["rev-vdW-DF2 single points on a crystal at several volumes in VASP, 3 runs (2 to 8 atoms): 395 to 525 s each on 16 vCPUs (AMD EPYC).", "RPBE single points on a crystal at several volumes in VASP, 3 runs (2 to 8 atoms): 23 to 93 s each on 16 vCPUs (AMD EPYC).", "BEEF-vdW single points on a crystal at several volumes in VASP, 3 runs (2 to 8 atoms): 395 to 598 s each on 16 vCPUs (AMD EPYC).", "r²SCAN+rVV10 single points on a crystal at several volumes in VASP, 3 runs (2 to 8 atoms): 214 to 367 s each on 16 vCPUs (AMD EPYC).", "a search with the learned potential PET-MAD, 5 runs (80 atoms): 84 to 114 s each on 16 vCPUs (AMD EPYC).", "rev-vdW-DF2 relaxation of a slab in VASP, with the learned potential PET-MAD choosing the steps, 7 runs (80 atoms): 899 to 1,372 s each on 16 vCPUs (AMD EPYC).", "rev-vdW-DF2 single point on a slab in VASP, with Bader's charges by critic2, 5 runs (80 atoms): 486 to 827 s each on 16 vCPUs (AMD EPYC).", "RPBE, BEEF-vdW and r²SCAN+rVV10 single points on a slab in VASP, 5 runs (80 atoms): 2,099 to 5,237 s each on 16 vCPUs (AMD EPYC).", "rev-vdW-DF2 test for spin in VASP, 5 runs (80 atoms): 1,718 to 8,848 s each on 16 vCPUs (AMD EPYC, Intel Xeon)."]}